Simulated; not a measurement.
{"formula": "K2Zr(IO3)6", "space_group": "R-3", "property": "band gap under pressure", "method": {"name": "r²SCAN, from cells of slightly less and more volume with the shape and atoms relaxed, at 0 K", "program": "dft", "known_error": "In our tests of r²SCAN on nine mostly stiff crystals without moments, the gap's dE/d ln V was on average 1.0 eV from the measured one and its dE/dP 7 meV per GPa, though a soft crystal's error per GPa can be many times that."}, "notes": ["The slopes leave out spin–orbit coupling, which can change them.", "The remaining notes are on the crystal's structure and ground state.", "The gap in r²SCAN is typically 20 to 30% too narrow, by our tests."], "caution": "Some of these results are doubtful; see the notes after them.", "structure": {"cell": {"a": 11.453, "c": 11.488}, "sites": [["K", "6c", 0, 0, 0.3277], ["Zr", "3a", 0, 0, 0], ["I", "18f", 0.0094, 0.3936, 0.7814], ["O", "18f", 0.0498, 0.5772, 0.3555], ["O", "18f", 0.0538, 0.1625, 0.1115], ["O", "18f", 0.0738, 0.552, 0.1166]], "relaxed_in": "r²SCAN", "starting_structure": "a calculated one from the Materials Cloud three-dimensional crystals database, as copied in the data set Massive Atomic Diversity"}, "values": {"gap_slope_with_pressure_meV_per_GPa": -69.6, "gap_slope_with_log_volume_eV": 1.87, "least_direct_gap_slope_with_log_volume_eV": 0.79, "hydrostatic_bulk_modulus_GPa": 26.9}, "ground_state": {"method": "r²SCAN", "program": "dft", "energy_above_hull_meV_per_atom": 0, "band_gap_eV": 3.86, "band_gap_with_spin_orbit_eV": 3.81, "magnetic_order": "none"}, "notes_on_the_results": {"notes": ["With 2% less and more volume (steps of 0.02 in ln V), and the shape and atoms relaxed, the pressure changes by +0.57 and −0.50 GPa, which is a bulk modulus of 26.9 GPa. Each 1% of volume changes a by 0.29% and c by 0.42%.", "The r²SCAN gap changes by −37 meV when squeezed and by +37 meV when stretched, so dE/d ln V is 1.87 eV and dE/dP is −69.6 meV per GPa.", "The least direct gap changes by −17 meV when squeezed and by +15 meV when stretched, so its dE/d ln V is 0.79 eV and its dE/dP is −29.5 meV per GPa.", "A slope of under 1 eV in the volume is within the method's error, so even its sign is unsure."]}, "run_times": {"this_property": ["r²SCAN relaxation in a fixed cell, 5 runs (27 atoms, 100 k-points): from 14 s (1 step) to 34 s (7 steps) on 16 vCPUs (AMD EPYC), summing to 2.1 min.", "r²SCAN single point with band energies, 3 runs (27 atoms, 3×3×3 k-mesh, bands at 29 k-points): 9 to 14 s each on 16 vCPUs (AMD EPYC), summing to 34 s.", "Together these used 43 vCPU-minutes."]}}